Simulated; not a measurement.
{"formula": "I", "space_group": "Cmce", "property": "the electronic and static permittivities, Born charges and optical vibrations at Γ", "method": {"name": "the dielectric response, starting from the crystal as relaxed in revPBE", "program": "our DFT code", "run_in": "revPBE", "as_run": ["Our DFT code calculated the response to a field and the vibrations at Γ by perturbation theory in revPBE, for the relaxed crystal."], "by_quantity": ["birefringence: revPBE, of the electrons alone, at long wavelengths; in size", "refractive index: revPBE, of the electrons alone, at long wavelengths"], "in_general": "Perturbation theory gives the electronic permittivity and, except in most magnets, the Born charges. Where it can't take the ground state's functional, another stands in. Harmonic vibrations give the ions' part. Against measurements, r²SCAN's electronic permittivity was typically 5% off (HSE06's 2%), at worst 31% high or 66% low, and the top frequency 3%. Across 120 crystals, r²SCAN's static permittivity was typically 4% off below 20, and 21% above. Our DFT code gives the electrons' response and force constants. A repeat uses VASP. Our own scripts take slopes where runs give only forces or Berry phases, impose symmetry and sum rules, find the modes, and apply Gonze and Lee's formulas.", "caveats": ["In our tests r²SCAN's ε∞ was 7% above measurement in GaAs, but 29% in Cu₂O, whose band edge has d states."]}, "notes": ["Our DFT code calculated the response to a field and the vibrations at Γ by perturbation theory in revPBE, for the relaxed crystal."], "caution": "Some of these results are doubtful; see the notes after them.", "structure": {"cell": {"a": 12.596, "b": 4.911, "c": 9.904}, "sites": [["I", "8f", 0, 0.1463, 0.121]], "relaxed_in": "revPBE", "starting_structure": "a measured one from the Crystallography Open Database"}, "values": {"electronic_permittivity": 5.46, "static_permittivity": null, "refractive_index": 2.337, "birefringence": 1.8, "lowest_optical_vibration_at_Γ_in_cm⁻¹": -41, "highest_vibration_at_Γ_without_the_longitudinal_shift_in_cm⁻¹": 166, "highest_vibration_at_Γ_with_the_longitudinal_shift_in_cm⁻¹": 166}, "notes_on_the_results": {"notes": ["Electronic permittivity ε∞, with the ions held: 1.70 along a, 5.07 along b and 9.62 along c, with a mean of 5.46. Well below the gap and above the vibrations, the mean gives a refractive index of 2.337, and the birefringence is 1.800. In revPBE, whose gaps are usually too narrow, the least direct gap is only 1.19 eV, so the index and the figures that follow from it may be too large. In our tests r²SCAN's ε∞ was 7% above measurement in GaAs, but 29% in Cu₂O, whose band edge has d states.", "Born charges in e, as means over directions: I 0.00 (principal values −1.86, 0.00 and +1.86).", "The static permittivity is too unsure to count as a result. A vibration at Γ is imaginary, at 41i cm⁻¹, so in revPBE the crystal would distort, unless zero-point motion or heat holds it. The ions' response holds only at a minimum. Moving the atoms along the vibration at 41i cm⁻¹ would lower the space group to Cmc2_1. From the electrons and the real vibrations alone, the static permittivity would be 1.70 along a, 8.45 along b and 9.62 along c, with a mean of 6.59.", "Optical vibrations at Γ, without the longitudinal shift, in cm⁻¹: 41i*, 23, 29, 50*, 51, 60, 68, 153, 166. Those marked * are infrared-active. With the field that a long polar wave brings, the polar vibrations reach 64 cm⁻¹ at most, so the highest frequency is still the 166 of one that isn't polar."], "on_the_method": {"caveats": ["In revPBE, whose gaps are usually too narrow, the least direct gap is only 1.19 eV, so the index and the figures that follow from it may be too large.", "The static permittivity is too unsure to count as a result. A vibration at Γ is imaginary, at 41i cm⁻¹, so in revPBE the crystal would distort, unless zero-point motion or heat holds it.", "Its layers, chains or molecules are all but unbound in this functional, so its volume probably depends on where the relaxation stopped."]}}, "run_times": {"this_calculation": ["Our DFT code, revPBE DFPT Γ-point phonons, permittivity and Born charges with their ground state (4 atoms, 80 k-points, 320-point k-mesh for the field's response in a reduced basis): 4.1 min on 4 vCPUs (AMD EPYC)."]}}